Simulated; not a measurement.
{"material": "amorphous Ag₂₂Se₇₈", "family": "selector and phase-change alloys", "design": {"base": "Se", "second": "Ag", "second_percent": 22, "third": null, "third_percent": 0, "fourth": null, "fourth_percent": 0}, "nominal_atomic_percent": {"Ag": 22.0, "Se": 78.0}, "method": "One cell of this glass, which learned potentials quenched from the melt and DFT then relaxed. One cell's values scatter about the glass's. The melts were cooled under a load, which was chosen to bring six trial glasses near their measured densities. So fast a quench leaves more disorder than a real glass has, and the composition may really crystallise or unmix. VASP then calculated the cells in r²SCAN+rVV10 at one k-point, without spin. A cell counts as relaxed if no force is over 0.15 eV/Å. A learned potential proposes how the ions follow a strain or a field, and directions in which it slides are pinned. That can leave one cell's modulus a fifth too high. The moduli are Voigt's averages, an upper bound. Neighbours are counted within 0.4 Å of the sum of their covalent radii but not across four-membered rings, and their means are over the atoms. The mean bond length averages each kind of bond's median. The formation energy is from the elements' crystals and molecules, whose runs had their own cutoff and k-meshes, with no correction. The electrons' responses are plain r²SCAN's. The spectrum is of independent electrons on a finer mesh, with the empty bands raised by HSE06's shift. Tauc's line is fitted where α is 100,000 to 400,000 per cm. The index is at 1550 nm, from that spectrum alone. The index leaves out the defects' absorption, below the Tauc gap or under 0.25 eV in r²SCAN. A nearly gapless cell's index can be a fifth from the others'.", "check_against_measurements": {"summary": "Against measurements on chalcogenide films and glasses, this method's mean error, and its root-mean-square error in a change, were: density 3% low and 4% (32 cases, and 1 with no value); Young's modulus 14% low and 20% (32 cases); index 7% high and 11% (18 cases); dielectric constant κ 4% high and 24% (8 cases, and 2 with no value); Tauc gap 22% low and 29% (27 cases). Over amorphous materials of all sorts, they were 1% high and 2% for 50 bond lengths, and 1% high and 13% for 53 coordination numbers. Between like materials the Tauc gap did no better than predicting no change. There were too few cases to judge dielectric constant κ. No formation energy or thermal conductivity was compared.", "properties": {"density": {"bar": "met", "least_change_taken_as_resolved": "10%"}, "Young's modulus": {"bar": "missed, with an error in a change of 20%, against a bar of 13% and 44% for predicting no change", "least_change_taken_as_resolved": "22%"}, "refractive index": {"bar": "missed, with an error in a change of 11%, against a bar of 3.5% and 22% for predicting no change", "least_change_taken_as_resolved": "13%"}, "mean bond length": {"bar": "missed, with an error in a change of 2.7% among films, against a bar of 2% and 22% for predicting no change", "least_change_taken_as_resolved": "4%"}, "mean coordination number": {"bar": "missed, with an error in a change of 13% (15% among films), against a bar of 10% and 69% for predicting no change", "least_change_taken_as_resolved": "17%"}}, "failed": {"Tauc gap, between like materials": "an error in a change of 29%, against a bar of 9% and 24% for predicting no change"}}, "atoms_in_the_cell": {"Ag": 22, "Se": 78}, "density_g_per_cm3": 5.514, "youngs_modulus_gpa": 20.735, "mean_coordination": 3.16, "mean_bond_length_angstrom": 2.574, "formation_energy_ev_per_atom": 0.056, "bulk_modulus_gpa": 21.549, "shear_modulus_gpa": 7.739, "failures": [], "structure_from_the_learned_potential": {"cubic_cell_side_angstrom": 13.669, "positions_angstrom": {"Ag": [[4.59, 12.352, 4.058], [1.211, 6.138, 12.546], [9.171, 12.273, 9.336], [9.298, 1.598, 4.257], [3.906, 9.786, 13.328], [6.393, 12.1, 10.509], [3.926, 4.26, 13.547], [13.497, 7.985, 2.818], [7.432, 0.656, 6.443], [3.094, 2.415, 2.95], [3.513, 11.153, 7.271], [8.314, 8.361, 12.276], [9.568, 9.803, 6.54], [6.259, 4.246, 3.951], [0.786, 2.339, 11.717], [13.034, 2.17, 1.628], [1.594, 12.807, 1.375], [2.827, 0.718, 12.822], [5.719, 4.437, 8.635], [11.377, 10.528, 12.304], [13.376, 9.519, 8.735], [11.845, 11.195, 1.475]], "Se": [[4.686, 13.523, 6.457], [7.047, 8.059, 8.735], [13.582, 6.432, 6.714], [2.381, 12.553, 9.388], [11.402, 0.093, 0.629], [9.227, 4.795, 6.338], [7.971, 6.917, 2.896], [6.713, 8.764, 2.075], [13.502, 0.046, 3.043], [7.294, 5.968, 11.798], [5.595, 1.543, 2.153], [2.46, 11.104, 4.862], [12.938, 4.445, 12.127], [13.464, 1.484, 9.161], [9.536, 0.002, 2.105], [10.692, 10.119, 9.151], [11.76, 7.788, 11.635], [10.104, 0.242, 6.278], [13.586, 7.405, 10.252], [13.069, 9.572, 4.856], [6.353, 10.105, 12.358], [4.201, 6.974, 10.636], [3.993, 11.906, 1.458], [3.085, 2.693, 10.092], [7.914, 3.467, 0.504], [9.706, 11.565, 3.226], [12.696, 3.766, 4.107], [10.508, 2.271, 10.686], [9.929, 8.097, 10.129], [7.833, 5.733, 9.515], [1.619, 0.668, 7.991], [11.936, 4.242, 0.552], [0.105, 11.284, 11.614], [3.686, 4.683, 4.106], [1.466, 0.945, 4.477], [11.924, 8.225, 6.363], [4.137, 2.134, 6.385], [7.843, 7.831, 6.581], [1.106, 5.951, 1.605], [11.163, 7.505, 1.379], [7.547, 11.304, 0.352], [8.151, 2.273, 10.738], [12.17, 13.043, 9.258], [0.591, 10.24, 1.593], [5.039, 8.451, 5.238], [3.616, 7.029, 12.919], [10.079, 12.907, 11.882], [10.112, 7.673, 3.486], [6.433, 9.968, 4.059], [7.665, 11.63, 7.056], [2.552, 4.987, 7.178], [0.335, 13.372, 12.709], [6.272, 3.159, 6.397], [11.137, 4.125, 9.349], [10.887, 3.236, 7.197], [8.917, 4.103, 4.105], [5.945, 10.647, 8.324], [9.953, 9.37, 0.466], [7.497, 0.602, 9.229], [6.709, 0.134, 3.622], [3.295, 6.299, 2.433], [1.945, 2.661, 0.598], [13.07, 11.818, 7.523], [4.04, 13.358, 10.793], [2.244, 8.979, 8.166], [1.654, 4.445, 9.33], [4.31, 6.438, 7.567], [5.073, 0.016, 0.337], [7.932, 13.268, 12.754], [1.225, 9.632, 13.087], [4.925, 3.732, 11.093], [13.664, 2.389, 5.705], [10.928, 11.869, 5.351], [6.141, 4.762, 1.321], [3.42, 9.198, 10.158], [9.244, 5.057, 13.063], [2.992, 8.909, 4.133], [0.263, 5.835, 4.479]]}}, "structure_relaxed_by_dft": {"cubic_cell_side_angstrom": 13.697, "positions_angstrom": {"Ag": [[4.578, 12.206, 4.274], [1.189, 5.64, 12.492], [9.132, 12.338, 9.162], [9.373, 1.687, 4.062], [3.852, 10.746, 12.846], [6.457, 12.617, 10.329], [3.622, 4.331, 13.629], [13.515, 8.028, 2.871], [7.574, 0.732, 6.517], [3.264, 2.346, 3.318], [3.686, 11.105, 7.255], [8.523, 8.352, 12.193], [9.755, 9.951, 6.896], [6.32, 4.369, 3.666], [0.471, 1.893, 11.551], [13.113, 1.967, 1.512], [1.615, 12.936, 1.717], [2.774, 0.882, 12.991], [5.778, 3.76, 8.718], [11.262, 10.721, 12.371], [13.647, 9.437, 8.954], [12.036, 11.138, 1.446]], "Se": [[4.755, 13.636, 6.578], [6.983, 7.826, 8.849], [13.235, 6.709, 6.794], [2.457, 12.418, 9.532], [11.436, 13.695, 0.772], [9.152, 5.046, 5.931], [7.418, 7.293, 2.332], [6.296, 9.376, 2.165], [13.443, 0.1, 3.274], [7.364, 5.919, 11.941], [5.834, 1.501, 2.557], [2.342, 11.076, 4.969], [12.923, 4.121, 12.044], [13.638, 1.357, 8.95], [9.457, 13.572, 2.16], [11.121, 9.924, 9.342], [12.037, 7.647, 11.819], [10.224, 0.445, 6.111], [0.125, 7.266, 10.335], [12.941, 9.69, 4.755], [6.375, 9.903, 12.514], [4.294, 7.026, 10.824], [4.061, 12.129, 1.558], [3.184, 2.561, 10.294], [8.148, 3.324, 0.569], [9.729, 11.518, 3.293], [12.942, 4.121, 4.003], [10.461, 2.125, 10.184], [10.306, 7.865, 10.229], [7.788, 5.645, 9.636], [1.911, 0.482, 8.044], [11.868, 3.95, 0.436], [0.041, 11.353, 11.749], [3.809, 4.899, 4.068], [1.272, 1.107, 4.775], [11.524, 8.191, 5.804], [4.234, 2.149, 5.969], [8.049, 7.961, 6.827], [1.081, 6.141, 1.554], [10.989, 7.593, 1.606], [7.551, 11.434, 0.157], [8.227, 2.46, 10.747], [12.232, 12.982, 8.951], [0.792, 10.23, 1.601], [4.868, 8.371, 5.423], [3.28, 7.006, 12.923], [10.023, 12.881, 11.413], [9.471, 7.72, 3.414], [6.328, 9.975, 4.452], [7.838, 11.77, 7.088], [2.529, 4.945, 7.418], [0.322, 13.385, 12.948], [6.342, 3.274, 6.095], [11.161, 4.103, 9.053], [10.677, 3.421, 6.856], [8.92, 4.138, 3.707], [6.064, 10.895, 8.406], [9.936, 9.498, 0.498], [6.869, 1.405, 9.095], [6.772, 13.538, 3.83], [3.311, 6.318, 2.261], [1.998, 2.596, 1.04], [13.373, 11.588, 7.517], [3.963, 12.996, 11.252], [2.389, 8.936, 8.268], [1.721, 4.283, 9.567], [4.6, 5.88, 7.786], [5.103, 0.272, 0.54], [7.934, 13.34, 12.47], [1.37, 9.742, 13.057], [4.916, 3.709, 11.407], [13.415, 2.678, 5.762], [10.892, 11.997, 5.383], [6.167, 4.494, 1.039], [3.761, 9.243, 10.131], [9.435, 4.836, 12.943], [2.897, 8.874, 4.27], [0.462, 6.066, 4.735]]}}, "run_times": ["melt and quench on the learned potential PET-MAD-S 1.6 (with VASP's single points, to correct its pressure), 6 runs (100 atoms): 5,624 to 7,429 s each on 4 vCPUs (AMD EPYC).", "r²SCAN+rVV10 relaxation in VASP, 6 runs (100 atoms): 662 to 2,153 s each on 16 vCPUs (AMD EPYC, Intel Xeon).", "a step, with no result, 4 runs: 117 to 180 s each on 16 vCPUs (AMD EPYC).", "r²SCAN+rVV10 elastic constants in VASP, 6 runs (100 atoms): 1,041 to 2,858 s each on 16 vCPUs (AMD EPYC).", "HSE06 levels in VASP, 4 runs (100 atoms): 174 to 745 s each on 16 vCPUs (AMD EPYC, Intel Xeon).", "r²SCAN optical spectrum in VASP, 4 runs (100 atoms): 540 to 1,281 s each on 16 vCPUs (AMD EPYC, Intel Xeon)."]}